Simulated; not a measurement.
{"formula": "ScTiSbO6", "space_group": "P-31c", "property": "point defect", "of": {"defect": "Ti vacancy"}, "method": {"name": "HSE06 supercell at one k-point, with the atoms held where r²SCAN left them after a search in PBEsol, and corrected for its size", "program": "VASP 6.6.1, with our DFT code for the band gap and the permittivities, and pydefect 0.10.1 for the correction"}, "notes": ["Charges from +4 to −4 were calculated, in a supercell of 72 atoms whose images lie 10.2 Å apart. There, at one mean-value k-point, away from Γ, VASP relaxed 69 defect structures with PBEsol, and then, with r²SCAN, the best at each charge that the defect held. A relaxation stops, often at its first step in the second functional, once it is predicted to gain under 4 meV more in the first or 8 meV in the second, and that gain is counted. One that runs out of steps may have up to 50 meV left. The size correction (after Kumagai and Oba) uses a static permittivity of 27 to 28 by axis.", "At a charge of −2 or above, the vacancy's holes can bond the anions around it in many ways. So further starting structures brought those anions together, or moved one towards the empty site. The most promising new structures, if any, were also relaxed in r²SCAN, and count where it finds them clearly lower. A still lower one isn't ruled out.", "Only the nearest neighbours are listed, so longer bonds may be left out.", "In such a compound of Ti, HSE06's gap may be too wide as well as too narrow, and the levels' depths err with it.", "The remaining notes are on the crystal's structure and ground state.", "In a wide-gap oxide of Ti, V, Nb, Ta, Mo or W, the gap in r²SCAN is typically 0 to 15% below the measured edge of absorption, by our tests."], "caution": "Some of these results are doubtful; see the notes after them.", "structure": {"cell": {"a": 5.103, "c": 9.12}, "sites": [["Sc", "2b", 0, 0, 0], ["Ti", "2c", "1/3", "2/3", 0.25], ["Sb", "2d", "2/3", "1/3", 0.25], ["O", "12i", 0.0025, 0.3497, 0.1334]], "relaxed_in": "r²SCAN", "starting_structure": "a calculated one from the Alexandria database"}, "values": {"host_band_gap_eV": 4.44, "stable_charges": null, "transition_levels": [{"charges": "+4/+1", "above_valence_band_eV": null, "below_conduction_band_eV": null}, {"charges": "+1/-1", "above_valence_band_eV": null, "below_conduction_band_eV": null}, {"charges": "-1/-2", "above_valence_band_eV": null, "below_conduction_band_eV": null}, {"charges": "-2/-4", "above_valence_band_eV": 2.16, "below_conduction_band_eV": 2.28}]}, "ground_state": {"method": "r²SCAN", "program": "our DFT code", "energy_above_hull_meV_per_atom": 58, "magnetic_order": "none"}, "notes_on_the_results": {"notes": ["VASP then ran HSE06 on ten of the defect's structures and on the perfect cell, with the atoms held. Those are the states that were stable in r²SCAN or might become so, and the hybrid hasn't tested any other charge. The valence-band top is the perfect cell's highest level, moved by r²SCAN's step from its k-point to the true top, and the gap of 4.4 eV is HSE06's by our DFT code. These values leave out spin–orbit coupling, which hardly changes the ground state's gap.", "The study in r²SCAN has these doubts. The closed shell at a charge of +2 came out unstable beside a stable open one, from whose structure it wasn't started. So a lower form or spin of it may have been missed, and its energy and levels aren't settled. With the Fermi level at the valence-band top, Sb on Ti's site and a distant vacancy of Sb together cost 2.4 eV less, so there this vacancy may turn into such a pair. The hybrid ran only on its structures, so a level beside a charge of +2 isn't settled here either.", "At a charge of 0 its lowest structure was run only without spin, between two states that have spin. So a lower state there may have been missed, and the level that skips it isn't settled.", "A hybrid can put a charge's structures and spins in another order than r²SCAN does, and tends to favour bonds between anions. So any other one that r²SCAN had relaxed was to be repeated too, if by r²SCAN's differences of energy it would come within 0.2 eV of being stable in HSE06, or within 0.8 eV where it has more such bonds than r²SCAN's choice. That added one run, at a charge of 0, but that changes none of the stable states.", "As the Fermi level rises through the gap, the defect's charge seems to go from +4 to +1, then −1, then −2, then −4. (+4/+1) isn't settled, and came out 0.90 eV above the valence-band top and 3.53 eV below the conduction-band bottom. (+1/−1) isn't settled, and came out 1.60 eV above the valence-band top and 2.83 eV below the conduction-band bottom. It takes more than one electron at once, but there the charge 0 lies 0.02 eV higher, so near that a negative U isn't shown. (−2/−4) lies 2.16 eV above the valence-band top and 2.28 eV below the conduction-band bottom. It takes more than one electron at once (negative U), and there the charge −3 lies 0.25 eV higher.", "At a charge of −4, its 6 nearest O (at first 1.97 Å away) move about 0.2 Å outwards. At a charge of −2, its 6 nearest O (at first 1.97 Å away) move by up to 0.2 Å outwards and 0.2 Å inwards, and two O have formed a bond of 1.49 Å. At a charge of −1, with one unpaired electron and 93% of the atoms' spin on two O, its 6 nearest O (at first 1.97 Å away) move by up to 0.2 Å outwards and 0.3 Å inwards, and two O have formed a bond of 1.35 Å. At a charge of +1, with one unpaired electron and 92% of the atoms' spin on three O, one O atom nearby moves 1.8 Å, into the empty site, and then has 2 O at 1.36 Å. At a charge of +4, one O atom nearby moves 2.0 Å, and then has 1 O at 1.40 Å, while 2 other O atoms move 1.1 to 1.8 Å, and 6 atoms have between them formed 4 O–O bonds of 1.40 to 1.53 Å.", "At a charge of −1, HSE06 leaves a force of 1.8 eV/Å, net of any in the perfect cell, on an atom, so that state might gain up to some tenths of an eV by relaxing.", "Separate calculations, on this crystal or similar ones, suggest that, at a charge of +4, +3, +2, +1, 0, −1, −2 or −4, the vacancy may have a lower structure than this search found. So the values that this is estimated to change most aren't given, and others may be off by some tenths of an eV. The other values and notes are for the structures that were found, which may persist behind a barrier that wasn't calculated."], "on_the_method": {"known_error": "This sort of defect wasn't checked systematically, but donors' levels deeper than 0.1 eV were 0.3 eV from measured ones on average, and anion vacancies' 0.5 eV."}}, "run_times": {"this_property": ["Our DFT code, r²SCAN single point (18 atoms, 48 k-points): 11 s on 4 vCPUs (Intel Xeon).", "Our DFT code, HSE06 single point with band energies (18 atoms, 32 k-points, bands at 1 k-point): 31 s on 16 vCPUs (Intel Xeon).", "Our DFT code, r²SCAN single point with band energies (18 atoms, 144 k-points, bands at 4 k-points): 23 s on 4 vCPUs (Intel Xeon).", "Our DFT code, r²SCAN DFPT Γ-point phonons, permittivity and Born charges with their ground state (18 atoms, 48 k-points, further k-points of its own for the field's response): 26 s on 16 vCPUs (AMD EPYC).", "pydefect, finite-size charge corrections, 84 runs: 2 to 3 s each on 4 vCPUs, summing to 2.9 min.", "Its runs, timed or not, include those on the perfect crystal, and the semilocal search for the defect's structures."]}}